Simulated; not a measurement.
{"formula": "Na3Bi2CrSe6", "space_group": "C2/m", "property": "orbital make-up of the electronic states", "method": {"name": "r²SCAN+rVV10, with Löwdin's projections of the states", "program": "our DFT code", "known_error": "In our tests on 61 crystals, our DFT code and VASP agreed within 0.05 eV on a centre and 1 point on a share nine times in ten, but another choice of orbitals often changes a share by 10 to 60% of itself, and typically moves a centre by 0.1 eV, or by 0.3 for an early metal's d and 0.7 for a metal's p."}, "notes": ["Our DFT code projects the states on free atoms' orbitals, made orthogonal by Löwdin's method, and our own script averages over energy, so counts and shares are approximate.", "A shell's centre is the mean energy of the middle 80% of its filled states, over all its element's atoms, and its marks are the means around their 10% and 90% points. Its count includes its share of the bonds, so a formally empty shell has one too.", "Energies are from the valence-band top, and states are counted down to −17 eV. A shell may have gaps between its marks, so its centre is a mean and needn't be a level. Weight in a distant band can pull a mark far out, and the centre too.", "The shares of the highest filled and the lowest empty state are means over any states that are degenerate with them. Those within 0.3 eV can differ, since a flatter band nearby can outweigh that state.", "The rest of the states lies in shells that aren't named, such as most elements' outer s, or in no orbital, as between the atoms. Most metals' empty p shells aren't projected on, so their neighbours' counts and shares take in part of that weight.", "These states are calculated without spin–orbit coupling, which would split Bi 6p and Se 4p.", "The remaining notes are on the crystal's structure and ground state.", "Without a U, the gap in r²SCAN+rVV10 of a compound with moments on an open d shell can be several times too narrow.", "r²SCAN+rVV10 can choose the wrong magnetic order, or give one to a crystal that really has none."], "values": {"filled_shells": {"Bi 6s": {"electrons_per_atom": 2.0, "centre_eV": -10.12, "lower_mark_eV": -13.6, "upper_mark_eV": -3.0}, "Bi 6p": {"electrons_per_atom": 2.3, "centre_eV": null, "lower_mark_eV": null, "upper_mark_eV": -1.9}, "Cr 3d": {"electrons_per_atom": 4.6, "centre_eV": -2.14, "lower_mark_eV": -4.0, "upper_mark_eV": -1.0}, "Se 4p": {"electrons_per_atom": 4.8, "centre_eV": -2.3, "lower_mark_eV": -4.2, "upper_mark_eV": -0.8}}, "shares_within_0.3_eV_of_the_valence_band_top_percent": {"Se 4p": 80, "Bi 6s": 11, "Cr 3d": 6, "Bi 6p": 1, "the rest": 2}, "shares_within_0.3_eV_of_the_conduction_band_bottom_percent": {"Cr 3d": 48, "Se 4p": 32, "Bi 6p": 7, "the rest": 13}, "shares_of_the_highest_filled_state_percent": {"Se 4p": 85, "Bi 6s": 13, "the rest": 1}, "shares_of_the_lowest_empty_state_percent": {"Cr 3d": 52, "Se 4p": 25, "Bi 6p": 7, "the rest": 16}, "other_spins_edge_below_the_valence_band_top_eV": 0.02, "other_spins_edge_above_the_conduction_band_bottom_eV": 0.68, "top_and_bottom_have_opposite_spins": false}, "structure": {"cell": {"a": 7.022, "b": 12.175, "c": 7.274, "beta": 109.05}, "sites": [["Na", "2a", 0, 0, 0], ["Na", "4g", 0, 0.3234, 0], ["Bi", "4h", 0, 0.165, 0.5], ["Cr", "2d", 0, 0.5, 0.5], ["Se", "4i", 0.2786, 0, 0.7268], ["Se", "8j", 0.2257, 0.3503, 0.7272]], "relaxed_in": "r²SCAN+rVV10", "starting_structure": "a calculated one from the Alexandria database"}, "ground_state": {"method": "r²SCAN+rVV10", "program": "our DFT code", "energy_above_hull_meV_per_atom": 37, "magnetic_order": "ferromagnetic"}, "notes_on_the_results": {"notes": ["Part of Bi 6p lies far down, among the s bands, which pull its lower mark down to −11.1 eV, and can pull its centre too, which comes out at −4.12 eV, so neither is given as a value."]}, "run_times": {"this_property": ["Our DFT code, r²SCAN+rVV10 single point with density of states (12 atoms, 100 k-points, 800-point k-mesh for the density of states, spin-polarised): 1.7 min on 16 vCPUs (Intel Xeon)."]}}